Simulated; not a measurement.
{"formula": "TaP2O7", "space_group": "Pa-3", "property": "band gap", "method": {"name": "HSE06, without phonons or spin–orbit coupling", "program": "dft", "known_error": "In our one test on a magnet of a 4d or 5d metal HSE06's gap was about 2 eV wider than the measured one, and in 44 magnetic insulators of 3d metals it missed by 0.7 eV on average."}, "notes": ["The least direct gap is taken within one spin.", "HSE06's band edges were sought on its k-mesh, at points where the ground state's bands lie at or near their edges, and where its own levels pointed to a narrower gap. So a place that symmetry doesn't fix is usually taken from those bands, and is only rough.", "Spin–orbit coupling, which is left out, may change this gap.", "An atomic sphere holds only a third to three quarters of a 4d or 5d ion's spin.", "Coordinates of k are in the reciprocal axes of the conventional cell.", "The remaining notes are on the crystal's structure and ground state.", "The magnetic orders were compared without spin–orbit coupling, which is strong on Ta, and can change which is lowest.", "r²SCAN can choose the wrong magnetic order, or give one to a crystal that really has none."], "caution": "Some of these results are doubtful; see the notes after them.", "values": {"band_gap_eV": 1.52, "gap_type": "indirect", "valence_top_at": "near k = (0.33, 0.33, 0)", "conduction_bottom_at": "Γ", "least_direct_gap_eV": 1.57, "least_direct_gap_at": "Γ", "band_gap_with_spin_orbit_eV": null, "sizes_of_the_largest_moments_within_atomic_spheres_μB": {"Ta": 0.4}}, "structure": {"cell": {"a": 8.355}, "sites": [["Ta", "4a", 0, 0, 0], ["P", "8c", 0.3911, 0.3911, 0.3911], ["O", "4b", 0.5, 0.5, 0.5], ["O", "24d", 0.0568, 0.7203, 0.4174]], "relaxed_in": "r²SCAN", "starting_structure": "a calculated one from the Materials Project"}, "ground_state": {"method": "r²SCAN", "program": "dft", "energy_above_hull_meV_per_atom": 87, "band_gap_eV": 0.39, "band_gap_with_spin_orbit_eV": 0.34, "magnetic_order": "ferromagnetic"}, "notes_on_the_results": {"notes": ["Both edges belong to the majority spin.", "HSE06 can hold up moments and open a false gap in a compound of a 4d or 5d metal that is really a metal, as many ruthenates and molybdates are.", "HSE06 with spin–orbit coupling isn't set up here for magnets. The change that the coupling makes in r²SCAN would leave a gap of 1.47 eV, but what it does to this partly filled shell there needn't hold in HSE06.", "The remaining notes are on the crystal's structure and ground state.", "Another structure of this formula, one built by analogy with a form of VP₂O₇, in space group P2_1, lies 15 meV per atom below the crystal.", "A distortion to a lower symmetry strains the crystal by up to 1.3% and shifts atoms by up to 0.03 Å, which is averaged out in the structure that is given."]}, "run_times": {"this_property": ["HSE06 single point with band energies (40 atoms, 3×3×3 k-mesh, bands at 10 k-points, spin-polarised): 3.6 min on 32 vCPUs (Intel Xeon)."]}}